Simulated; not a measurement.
{"formula": "EuF2", "space_group": "Fm-3m", "property": "the elastic constants, and the bulk, shear and Young's moduli", "method": {"name": "small strains, starting from the crystal as relaxed in optB88-vdW", "program": "VASP 6.6.1", "run_in": "optB88-vdW", "as_run": ["VASP strained the relaxed crystal, in optB88-vdW."], "in_general": "The cell is strained slightly along each independent direction, its atoms are relaxed, and the elastic constants are read from the stresses, in the ground state's own method and magnetic order. The moduli are Hill's means for a dense polycrystal at 0 K. They say how a perfect crystal gives at first, and nothing of when it yields or breaks. Our DFT code, VASP or ABINIT gives the forces and stresses, and our own scripts fit the constants to them. Outside our DFT code they also relax the atoms, and they correct VASP's stress for its cutoff.", "caveats": ["The ground state's runs didn't search the filling of the open d or f shell, so a state of lower energy, perhaps with a gap, may have been missed."]}, "notes": ["VASP strained the relaxed crystal, in optB88-vdW."], "structure": {"cell": {"a": 5.824}, "sites": [["Eu", "4a", 0, 0, 0], ["F", "8c", 0.25, 0.25, 0.25]], "relaxed_in": "optB88-vdW", "starting_structure": "a measured one from the Crystallography Open Database"}, "values": {"bulk_modulus_in_GPa": 74, "shear_modulus_in_GPa": 30, "Young's_modulus_in_GPa": 80}, "notes_on_the_results": {"notes": ["Elastic constants in GPa (atoms relaxed under strains of about 2%): C₁₁ = 117, C₁₂ = 52.1, C₄₄ = 28.9.", "A polycrystal, by Hill's mean: bulk modulus 73.7 GPa, shear modulus 30.3 GPa, Young's modulus 79.9 GPa, Poisson's ratio 0.32."]}, "run_times": {"this_calculation": ["The learned potential PET-OMat, finite-difference Hessian to precondition DFT's relaxation, 3 runs (3 atoms): 1 to 11 s each on 4 vCPUs (Intel Xeon), summing to 23 s.", "VASP, optB88-vdW relaxation in a fixed cell for the elastic constants, 3 runs (3 atoms, 18×18×18 k-mesh, spin-polarised): from 2.2 min (1 step) to 15 min (3 steps) on 16 vCPUs, summing to 32 min.", "Together these used 8.6 vCPU-hours."]}}